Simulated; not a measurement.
{"formula": "TlMnTeO6", "space_group": "P312", "property": "relaxed structure and formation energy", "method": {"name": "r²SCAN", "program": "our DFT code", "known_error": "On oxides and halides in our tests, it missed measured formation enthalpies by 0.07 eV per atom and volumes by 1% on average. Its competing phases and elements may have used any of our builds. Put on one zero, their energies agreed within 0.13 meV per atom in nine of ten, but about one magnetic run in fifty ended in another state."}, "notes": ["A learned potential took the relaxation's first steps, and DFT finished it. No distortion of lower symmetry was looked for, except any that an order of spins or orbitals brings, so the crystal may be unstable against one.", "The values with spin–orbit coupling rest on a further run, with no atom moved and the spins started along c. All the others leave it out. In our tests on six compounds, our DFT code and VASP differed by 0.01 eV per atom on average in the coupling's effect on the formation energy.", "The hull is built from a list of measured and predicted phases of these elements, in the same method. Most of those were relaxed by a learned potential and then loosely by DFT, which in a few left the potential's cell as it was.", "In our tests the cohesive energies of 22 transition metals missed by 0.4 eV per atom on average, and a compound carries its elements' errors in proportion.", "Without spin–orbit coupling, which lowers free atoms of Tl, Pb, Bi and Po, the cohesive energy is too high.", "The states at the Fermi level are averaged over about 0.1 eV.", "Our list of phases has no other structure of this formula, so none was compared.", "Without a U, r²SCAN can turn an insulating oxide or halide with moments into a metal.", "r²SCAN can give a metal moments that are too large, or that the real one lacks, and can choose the wrong order."], "structure": {"cell": {"a": 5.099, "c": 5.194}, "sites": [["Tl", "1a", 0, 0, 0], ["Mn", "1d", "1/3", "2/3", 0.5], ["Te", "1f", "2/3", "1/3", 0.5], ["O", "6l", 0.0055, 0.3824, 0.705]], "relaxed_in": "r²SCAN", "before_relaxation": {"source": "a calculated one from the Alexandria database", "space_group": "C2", "cell": {"a": 5.39, "b": 8.914, "c": 4.799, "beta": 90.87}, "sites": [["Tl", "2a", 0, 0, 0], ["Mn", "2b", 0, 0.6677, 0.5], ["Te", "2b", 0, 0.331, 0.5], ["O", "4c", 0.1307, 0.499, 0.7233], ["O", "4c", 0.1656, 0.1859, 0.7354], ["O", "4c", 0.1875, 0.8207, 0.7143]]}}, "values": {"formation_energy_eV_per_atom": -1.307, "energy_above_hull_meV_per_atom": 34, "cohesive_energy_eV_per_atom": 4.04, "band_gap_eV": 0.0, "states_at_fermi_level_per_eV_per_atom": 0.22, "unenhanced_sommerfeld_coefficient_mJ_per_K2_per_mol_of_atoms": 0.51, "density_g_per_cm3": 6.86, "volume_Å3_per_atom": 12.99, "magnetic_order": "ferromagnetic", "kind_of_order_is_decided_in_this_method": true, "net_moment_μB_per_formula_unit": 2.27, "formation_energy_with_spin_orbit_eV_per_atom": -1.282, "band_gap_with_spin_orbit_eV": 0.0, "states_at_fermi_level_with_spin_orbit_per_eV_per_atom": 0.22, "dimensions_of_bonding": 3, "is_polar": false, "nearest_neighbours_Å": {"Mn–O": 1.9, "Te–O": 1.94, "Tl–O": 2.47}, "neighbours": {"Tl": "6 O at 2.47 Å [TlO₆ octahedron, angles 86 to 95°]", "Mn": "6 O at 1.90 Å [MnO₆ octahedron, angles 81 to 97°]", "Te": "6 O at 1.94 Å [TeO₆ octahedron, angles 79 to 97°]", "O": "1 Mn at 1.90 Å, 1 Te at 1.94 Å (Mn–O–Te 100°) and 1 Tl at 2.47 Å"}, "shortest_distances_of_other_pairs_Å": {"Tl–Mn": 3.93}, "lowest_mixture_of_other_formulas": [{"formula": "Tl2MnTe3O12", "space_group": "R-3m", "share_of_atoms": 0.5, "formation_energy_eV_per_atom": -1.204, "structure_is_by_analogy": true}, {"formula": "MnO2", "space_group": "P4_2/mnm", "share_of_atoms": 0.25, "formation_energy_eV_per_atom": -2.008, "structure_is_from": "the Materials Project"}, {"formula": "Tl2TeO6", "space_group": "P321", "share_of_atoms": 0.25, "formation_energy_eV_per_atom": -0.948, "structure_is_from": "the Materials Project"}], "energy_above_that_mixture_meV_per_atom": 34}, "notes_on_the_results": {"notes": ["The crystal's relaxation began in space group C2 with 9 atoms in the primitive cell, and ended within 0.03 Å of the higher symmetry of space group P312.", "Through its 6 O, Tl shares corners with 6 Mn and 6 Te. Through its 6 O, Mn shares edges with 3 Te, and corners with 6 Tl. Through its 6 O, Te shares edges with 3 Mn, and corners with 6 Tl.", "The formation energy is relative to hcp Tl, antiferromagnetic δ-Mn (lower in r²SCAN than its usual form), trigonal Te and O₂ molecules.", "Its electrons could fill whole bands, but these overlap the next by at least 1.57 eV."]}, "run_times": {"relaxation_and_ground_state": ["The learned potential PET-OMat, first guess at the structure, which DFT may not use (9 atoms): 9 s on 4 vCPUs (AMD EPYC).", "Our DFT code, r²SCAN single point (9 atoms, 96 k-points, spin-polarised): 8 s on 4 vCPUs (Intel Xeon 6975P-C).", "Our DFT code, r²SCAN relaxation (9 atoms, 392 k-points, spin-polarised, 10 steps): 2.1 min on 4 vCPUs (Intel Xeon 6975P-C).", "Our DFT code, r²SCAN relaxation (9 atoms, 900 k-points, spin-polarised, 6 steps): 5 s on one H100 GPU.", "Our DFT code, r²SCAN relaxation (9 atoms, 864 k-points, spin-polarised, 8 steps): 42 s on 16 vCPUs (AMD EPYC).", "Our DFT code, r²SCAN single point, 18 runs (spin-polarised): from 6 s (9 atoms, 320 k-points, light settings) to 68 s (36 atoms, 96 k-points, light settings) on 16 vCPUs, summing to 6.9 min.", "Our DFT code, r²SCAN single point, 10 runs (9 atoms, spin-polarised, light settings): from 26 s (240 k-points) to 74 s (256 k-points) on 4 vCPUs (Intel Xeon), summing to 7.4 min.", "Our DFT code, r²SCAN relaxation, 9 runs (spin-polarised): from 16 s (9 atoms, 840 k-points, 2 steps) to 5.0 min (18 atoms, 196 k-points, 17 steps) on 16 vCPUs, summing to 14 min.", "Our DFT code, r²SCAN single point with band energies (9 atoms, 840 k-points, bands at 558 k-points, spin-polarised): 32 s on 16 vCPUs (AMD EPYC).", "Our DFT code, r²SCAN single point with density of states (9 atoms, 192 k-points, 1,536-point k-mesh for the density of states, spin-polarised): 36 s on 16 vCPUs (Intel Xeon).", "Our DFT code, r²SCAN+SOC single point with density of states (9 atoms, 192 k-points, 1,536-point k-mesh for the density of states): 3.0 min on 16 vCPUs (Intel Xeon).", "Together these used 7.6 vCPU-hours and 5 s of an H100."]}}